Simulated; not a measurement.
{"formula": "LaMgPd4", "space_group": "F-43m", "property": "optical response and colour of a metal", "method": {"name": "r²SCAN", "program": "dft", "known_error": "In our tests on 21 metals, its reflectance near 633 nm missed the measured one by 4 percentage points in the median, but by 19 to 28 in copper, TiN and AuAl₂, and in an earlier test by 38 in VN."}, "notes": ["The spectrum is that of independent particles, without local fields or spin–orbit coupling. The free electrons' damping isn't calculated, but taken as 0.1 eV. The transitions between bands are smeared by 0.1 eV, and their lifetimes, which would smooth peaks and dips, are left out.", "A reflectance is a flat surface's at normal incidence, and the colour is that of its mirror reflection in daylight. They and ε are means over polarisations. The film is free-standing and has that mean ε, and the sunlight is AM1.5G. The sphere is far smaller than the wavelength, and a value for a range is a mean over photon energy. The dip is the lowest clear local minimum from 390 to 750 nm, and its place is only rough.", "r²SCAN misplaces the f levels of La, so the transitions from or to them are unreliable.", "The lowest plasmon is taken as the first energy at which ε₁ rises through zero with an ε₂ under 2, or under 5 if that zero is sharp. The strongest peak of energy loss can lie far higher. Over 8 eV ε₁ often grazes zero, so the plasmon can be many eV wide, and another zero could have counted. Its energy hasn't been tested against measurement."], "values": {"unscreened_plasma_energy_of_free_electrons_eV": 3.82, "lowest_plasmon_eV": 9.07, "interband_onset_eV": null, "reflectance_percent": {"450 nm": 49, "550 nm": 62, "633 nm": 52, "650 nm": 52}, "permittivity_at_633_nm": {"ε1": 2.2, "ε2": 21}, "dip_in_reflectance": {"wavelength_nm": 660, "reflectance_percent": 52}, "interband_ε2": {"0.5 eV": 49, "0.75 eV": 39, "1 eV": 36, "1.25 eV": 38, "1.5 eV": 26, "2 eV": 22, "3 eV": 11, "5 eV": 9.2}, "colour_CIELAB": {"L*": 81, "a*": -6, "b*": 9, "C*": 11}, "sunlight_absorbed_by_an_opaque_piece_percent": 42, "daylight_through_a_10_nm_film_percent": 23, "absorption_of_a_small_sphere_in_water_um2_per_um3": {"400 to 700 nm": 19, "700 to 1350 nm": 5.1}, "mean_interband_ε2_from_800_to_2500_nm": 37}, "structure": {"cell": {"a": 7.646}, "sites": [["La", "4a", 0, 0, 0], ["Mg", "4c", 0.25, 0.25, 0.25], ["Pd", "16e", 0.6241, 0.6241, 0.6241]], "relaxed_in": "r²SCAN", "starting_structure": "a calculated one from the Alexandria database"}, "ground_state": {"method": "r²SCAN", "program": "dft", "energy_above_hull_meV_per_atom": 86, "magnetic_order": "none"}, "notes_on_the_results": {"notes": ["The mean ε₁ first rises through zero at 0.69 eV, but with an ε₂ of 42 that is too damped to count as a plasmon. The lowest zero that is sharp, or has little loss, is the plasmon at 9.07 eV.", "Up to 8 eV, the mean ε₂ of the transitions between bands has local peaks of 47 at 0.5 eV and 9.2 at 4.4 eV. It is already over 1 at 0.3 eV, the lowest energy that is looked at, so no onset is given. A clear window, in which it stays under 1 just above the plasmon, is looked for only where the plasmon lies under 5 eV.", "Between 0.5 and 5 eV, a small sphere of it in water absorbs with its most prominent peak at 3.72 eV, where its cross-section for each volume is 49 μm² per μm³ and ε is −1.1 + 7.3i. The sphere's plasmon needs ε₁ near −3.5 and a small ε₂."]}, "run_times": {"this_property": ["r²SCAN single point with independent-particle optics (6 atoms, 8×8×8 k-mesh, 113 bands, k·p interpolation between the k-points): 51 s on 4 vCPUs (Intel Xeon)."]}}